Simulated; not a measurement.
{"property": "capture of carriers at a defect's level", "host": "silicon", "formula": "Si", "space_group": "Fd-3m", "defect": "B on a site of Si next to an interstitial Fe", "symbol": "B_Si–Fe_i", "level": "(+1/0)", "series": ["Capture at the levels of B_Si–Fe_i in silicon", "Capture at the (+1/0) level of B_Si in silicon, alone and with a neighbouring defect", "Capture at the (+1/0) level of Fe_i in silicon, alone and with a neighbouring defect"], "method": "Every value is calculated by DFT, and not measured, in our plane-wave PAW DFT code. Each is under its method's name: the screened hybrid HSE06; DD-r²SCAN, which is r²SCAN with a share of 1/ε∞ = 0.089 of unscreened exact exchange; the middle-range hybrid HISS; or plain r²SCAN, whose gap is too narrow. The cell has 216 sites, on r²SCAN's lattice, with a shifted 2×2×2 k-mesh and smooth cutoffs centred on 390 eV (HSE06 and HISS) and 510 eV (DD-r²SCAN and r²SCAN). Each charge's start came from a search of many sites, shapes and spins in r²SCAN and HSE06, on an earlier build. HSE06 relaxed those starts. To find two states that a downhill path joins, one charge's structure is then given the other charge and relaxed. Each method relaxed both states at those spins, and followed each along the line through the minima, with closed shells kept unpolarised. Lower electronic states were searched for at both minima's structures, and not at the other points. The points take a looser SCF tolerance than the default, which moved a test's energy by under 0.2 meV. Where the carrier leaves its orbital on the defect, the difference of the two curves is extended as a straight line. Levels have Kumagai and Oba's correction (Phys. Rev. B 89, 195205), and count from that method's own band edges. Cross-sections follow Alkauskas, Yan and Van de Walle (Phys. Rev. B 90, 075202), on each method's anharmonic curves. All take HSE06's electron–phonon coupling with the bands within 26 meV of the edge, uncorrected for the cell's charge, and a point charge's Sommerfeld factor at HSE06's harmonic mean mass. That analysis is by our own code. There is no spin–orbit coupling, dispersion term, vibrational entropy or narrowing of the gap by vibrations.", "lab_check": {"result": "This kind missed most of the marks that were set before it was compared with measurements. Only its levels passed. The figures are HSE06's, mostly for Si, Ge and GaN, and no gate oxide or silicon nitride was checked.", "levels": "Passed in HSE06 and DD-r²SCAN, and missed in the other two. 55 of 57 were found, and missed by 0.13 eV on average (10% of the gap), and by up to 0.67. DD-r²SCAN's missed by 0.13, HISS's by 0.18 and r²SCAN's by 0.28. Differences within a host missed by 0.14 eV, which is 90% of their mean size, though those over 0.2 eV had the right sign in 93% of pairs. The only three in oxides (Ga₂O₃ and ZnO) were all about 0.4 eV too shallow (34 to 71% of their depth). HSE06's gaps of GaN and AlN are 8% too narrow, and the other hybrids' 5 to 16% too wide. Oxides' gaps may be further off.", "relaxation_energies": "Missed. 20 were too large by 0.17 eV on average (53% of the measured mean), as an offset and not a factor, and the other hybrids' were larger still. In GaN about 0.07 eV of that comes from how the measured ones are defined. Changes within a host were good to 28%, and those over 0.1 eV had the right sign in 96% of pairs. Ten phonon energies were 37% too low, largely as they leave out the ions beyond the cell.", "light": "Missed. All 16 energies were too low, by 0.45 eV on average (17%; DD-r²SCAN's missed by 12% and HISS's by 11%) and by up to 1.3 in ZnO, though changes over 0.2 eV within a host all had the right sign. Ten widths in GaN were within 11% on average, but their order was unreliable.", "cross_sections": "Missed badly. 30 of 44 got a value. The 16 that release under three times their relaxation energy were off by a median factor of 10, and by up to 10⁵. The other 14 were off by a median factor of about 6,000, and by up to 10¹⁰ or more, nearly all too low, as were all 7 at attractive centres.", "barriers": "Missed. The cross-sections' own had a value for only 11, which missed by 0.02 eV on average, or as much as their size. Of the 16 classical barriers on the curves, 8 were under 0.1 eV, and the rest were 0.12 to 2.3 eV. So a high barrier or a small cross-section here doesn't show that the real capture is slow."}, "known_error": "A random sample, of 69 levels of 25 defects, was repeated in HSE06 in a cell about twice as large, at one k-point. In gaps over 2 eV the levels moved by 0.3% of the gap on average, the relaxation energies by 1.5% of their mean and the barriers by 5% of theirs. In narrower gaps those were 1.3%, 7% and 27%, the last mostly in a few cases. Cross-sections typically moved under twofold, but at worst by over 10⁵ (in Ge). By the later, fuller set of those repeats, about one in nine distances between the minima, and one in seven Huang–Rhys factors, moved by 10% or more. Searching 26 crossings in all coordinates changed their barriers by about 20% of their mean, and lowered 5 by over 0.1 eV. In a small cell, VASP's HSE06 repeated 172 sums of the two relaxation energies to 0.3% of their mean in the wider gaps, and to 0.5% in the narrower. In one more it ended in another electronic state, and was 55% higher. A barrier that rests on an extended curve is rough. Searching 61 defects again, with three times the random moves, found a lower state at 7 of their 183 stable charges (4%).", "definitions": "Q is the mass-weighted distance along the straight line from the higher charge's minimum (x = 0) to the lower's (x = 1). A charge's relaxation energy is its energy at the other's structure above its own minimum. Its phonon energy is from the cell's curvature along Q about that minimum, and its Huang–Rhys factor counts the phonons in its relaxation. A barrier on the curves is the least classical energy at which the two states meet, with the carrier at its band's edge. Tunnelling or a crossing off the line can make a real activation energy far lower, and a repulsive centre's field adds to it. Marcus's is (released − λ)²/4λ, for the mean relaxation energy λ, where the two are within twofold. A capture is inverted if it releases more than the final charge's relaxation energy. Light's energies are vertical ones, between the level and that band's edge. They're given where they lie in the gap and both charges keep the carrier on the defect, and don't show that it glows. A width is at half height, for a Gaussian. It takes one vibration along the line for all those in the cell, and so is narrower than they would give wherever soft and stiff ones both take part. A cross-section is for direct capture by many phonons alone, into one final structure, and is the coefficient over √(3kT/m), with the density-of-states mass. It leaves out capture through excited or hydrogen-like states, other vibrations, Auger capture and light, so a real one can be far larger. The carrier is taken to be in its band, though many oxides trap holes by themselves. A host's atom between the sites, with an empty site beside it, has sometimes just swung aside by about 1 Å, with its bonds whole. A small v is a vacancy.", "notes_with_values_in_HSE06_unless_they_name_another_method": ["Some of these results are doubtful; see the notes after them."], "band_gap_eV": {"HSE06": 1.14, "DD-r²SCAN": 1.15, "HISS": 1.42, "r²SCAN": 0.77}, "level_above_valence_band_eV": {"HSE06": 0.08, "DD-r²SCAN": 0.02, "HISS": 0.21, "r²SCAN": -0.13}, "distance_between_the_minima_u½Å": {"HSE06": 1.15, "DD-r²SCAN": 1.2, "HISS": 1.17, "r²SCAN": 0.88}, "longest_move_of_an_atom_Å": {"HSE06": 0.09, "DD-r²SCAN": 0.1, "HISS": 0.09, "r²SCAN": 0.08}, "states": [{"charge": 1, "net_spin_μB": 4, "structure_in_HSE06": "One Fe lies between the sites, with 1 B at 2.17 Å and 9 Si at 2.44 to 2.87 Å. One B lies on a 4-fold site of Si, with 4 Si at 2.10 to 2.17 Å and 1 Fe at 2.17 Å. Those two atoms are 2.17 Å apart.", "relaxation_is_a_rough_one_from_an_extended_curve_in": "r²SCAN", "relaxation_energy_eV": {"HSE06": 0.09, "DD-r²SCAN": 0.09, "HISS": 0.1, "r²SCAN": 0.02}, "phonon_energy_meV": {"HSE06": 25, "DD-r²SCAN": 23, "HISS": 26, "r²SCAN": 16}, "Huang_Rhys_factor": {"HSE06": 3.8, "DD-r²SCAN": 3.8, "HISS": 4.1, "r²SCAN": 1.2}}, {"charge": 0, "net_spin_μB": 3, "structure_in_HSE06": "One Fe lies between the sites, with 1 B at 2.26 Å and 9 Si at 2.41 to 2.81 Å. One B lies on a 4-fold site of Si, with 4 Si at 2.07 to 2.12 Å and 1 Fe at 2.26 Å. Those two atoms are 2.26 Å apart.", "relaxation_energy_eV": {"HSE06": 0.1, "DD-r²SCAN": 0.1, "HISS": 0.11, "r²SCAN": 0.05}, "phonon_energy_meV": {"HSE06": 26, "DD-r²SCAN": 24, "HISS": 27, "r²SCAN": 23}, "Huang_Rhys_factor": {"HSE06": 3.9, "DD-r²SCAN": 4.0, "HISS": 4.2, "r²SCAN": 2.1}}], "electron_capture": {"reaction": "B_Si–Fe_i(+1) + e⁻ → B_Si–Fe_i(0)", "centre": "attractive", "energy_released_eV": {"HSE06": 1.06, "DD-r²SCAN": 1.12, "HISS": 1.21, "r²SCAN": 0.9}, "barrier_rests_on_an_extended_curve_in": "HSE06, DD-r²SCAN, HISS and r²SCAN", "barrier_on_the_curves_eV": {"HSE06": 2.33, "DD-r²SCAN": "over 2.5", "HISS": "over 2.5", "r²SCAN": "over 2.5"}, "Marcus's_barrier_eV": {"HSE06": 2.4, "DD-r²SCAN": "over 2.5", "HISS": "over 2.5"}, "emitted_light_eV": {"HSE06": 0.96, "DD-r²SCAN": 1.03, "HISS": 1.1}, "its_width_at_0_K_eV": {"HSE06": 0.12, "DD-r²SCAN": 0.11, "HISS": 0.13}, "absorbed_light_that_frees_the_carrier_eV": {"HISS": 1.31}, "doubts_on_the_cross_section": "In HSE06 the capture releases over three times its relaxation energy, where one vibration gives far too little, and other routes usually take over. An attractive centre often captures much faster through its hydrogen-like states.", "direct_multiphonon_cross_section_at_300_K_cm²": {"HSE06": "under 1e-24", "DD-r²SCAN": "under 1e-24", "HISS": "under 1e-24", "r²SCAN": "under 1e-24"}, "in_HSE06": {"coupling_eV_per_u½Å": 0.022, "coupling_taken_at": "B_Si–Fe_i(+1)", "Sommerfeld_factor_at_300_K": 7.4}}, "hole_capture": {"reaction": "B_Si–Fe_i(0) + h⁺ → B_Si–Fe_i(+1)", "centre": "neutral", "energy_released_eV": {"HSE06": 0.08, "DD-r²SCAN": 0.02, "HISS": 0.21, "r²SCAN": -0.13}, "barrier_rests_on_an_extended_curve_in": "HSE06, HISS and r²SCAN", "barrier_on_the_curves_eV": {"HSE06": 0.0, "DD-r²SCAN": 0.01, "HISS": 0.03, "r²SCAN": 0.15}, "Marcus's_barrier_eV": {"HSE06": 0.0, "DD-r²SCAN": 0.01, "HISS": 0.03}, "emitted_light_eV": {"HISS": 0.11}, "absorbed_light_that_frees_the_carrier_eV": {"HSE06": 0.18, "DD-r²SCAN": 0.12, "HISS": 0.32}, "direct_multiphonon_cross_section_at_300_K_cm²": {"HSE06": 1.8e-15, "DD-r²SCAN": 6.6e-16, "HISS": 1.5e-15, "r²SCAN": 3.2e-18}, "its_range_among_the_hybrids_in_decades": 0.4, "in_HSE06": {"coupling_eV_per_u½Å": 0.01, "coupling_taken_at": "B_Si–Fe_i(+1)", "Sommerfeld_factor_at_300_K": 1.0, "coefficient_at_300_K_cm³_per_s": 2.8e-08, "cross_section_cm²": {"150 K": 3.3e-15, "450 K": 1.2e-15}, "its_activation_energy_near_300_K_eV": -0.02}}, "agreement_between_methods": {"the_level_lies": {"in the gap's lower half": "HSE06, DD-r²SCAN and HISS", "outside the gap": "r²SCAN"}, "the_lower_barrier_on_the_curves_is": {"the hole's": "HSE06, DD-r²SCAN, HISS and r²SCAN"}, "the_electron's_capture_is": {"inverted": "HSE06, DD-r²SCAN, HISS and r²SCAN"}, "the_hole's_capture_is": {"not inverted": "HSE06, DD-r²SCAN and r²SCAN", "inverted": "HISS"}, "range_of_λ_among_the_hybrids_as_percent_of_its_mean": 17}, "atoms_in_HSE06": {"orbital_that_takes_the_carrier": "By Löwdin's projections at x = 0.5 and one k-point, which can make like atoms differ, it has 64% on Fe1 (mostly d) and 7% on Si8 (mostly p), and 5% on the half of the atoms that is furthest from the defect.", "bonds_and_near_distances_that_change_most_Å_from_+1_to_0": ["Fe1–B1 2.174 → 2.264", "Si7–Fe1 2.494 → 2.409", "Si2–Fe1 2.640 → 2.565", "Si8–Fe1 2.749 → 2.808", "Si10–Fe1 2.866 → 2.808", "Si9–Fe1 2.866 → 2.808"], "columns": "atom | place at x = 0, in Å from the defect's middle | move to x = 1, in Å | moments at x = 0 and 1, in μB", "nearest_atoms": ["B1 | -0.67 0.61 -0.61 | -0.01 0.04 -0.04 | 0.06 0.02", "Fe1 | 0.67 -0.61 0.61 | -0.03 -0.06 0.06 | 3.08 2.61", "Si1 | -1.86 1.83 -1.83 | -0.01 0.01 -0.01 | 0.03 0.01", "Si2 | -1.97 -0.59 0.59 | 0.04 0.02 -0.02 | 0.03 0.02", "Si3 | 0.56 1.94 0.59 | -0.02 -0.04 -0.02 | 0.05 0.02", "Si4 | 0.56 -0.59 -1.94 | -0.02 0.02 0.04 | 0.05 0.02", "Si5 | 2.05 0.71 2.13 | -0.01 -0.04 -0.05 | 0.08 0.06", "Si6 | 2.06 -2.13 -0.71 | -0.01 0.05 0.04 | 0.08 0.06", "Si7 | -0.72 -2.07 2.07 | 0.02 -0.01 0.01 | 0.06 0.06", "Si8 | 3.41 -0.73 0.73 | 0.03 0.00 0.01 | 0.05 0.00", "Si9 | 0.69 -3.47 0.72 | 0.01 0.00 0.01 | 0.02 0.00", "Si10 | 0.69 -0.72 3.47 | 0.01 -0.01 0.00 | 0.02 0.00"]}, "curves_in_HSE06": {"columns": "x | Q in u½Å | the cell's energy in eV above its own minimum, of B_Si–Fe_i(+1) | of B_Si–Fe_i(0). Brackets mark a point that the curve leaves out, as one charge's electrons are changing their state there or before it, and a dash one that wasn't obtained.", "points": ["-5.12 | -5.88 | 2.586 | –", "-3.76 | -4.32 | 1.398 | –", "-2.48 | -2.85 | 0.605 | –", "-1.21 | -1.39 | 0.143 | (0.445)", "0.00 | 0.00 | 0.000 | 0.100", "0.25 | 0.29 | 0.006 | 0.057", "0.50 | 0.57 | 0.024 | 0.025", "0.75 | 0.86 | 0.053 | 0.006", "1.00 | 1.15 | (0.093) | 0.000", "2.17 | 2.50 | (0.374) | 0.146", "3.36 | 3.86 | – | 0.611", "4.54 | 5.22 | – | 1.410", "5.76 | 6.61 | – | 2.610"]}, "host_crystal": {"primitive_cell_Å": ["0.0000 2.7221 -2.7221", "-2.7221 -2.7221 0.0000", "0.0000 2.7221 2.7221"], "supercell_matrix": [[-3, -6, -3], [-3, 0, 3], [-3, 0, -3]], "nearest_image_Å": 16.3, "means_over_directions_in_HSE06": {"optical_permittivity": 11.22, "static_permittivity": 11.2}, "masses_of_one_band_and_valley_in_HSE06": {"electron": {"density_of_states": 0.32, "harmonic_mean": 0.26}, "hole": {"density_of_states": 0.57, "harmonic_mean": 0.22}}}, "notes_on_the_results": {"notes_with_values_in_HSE06_unless_they_name_another_method": ["In HSE06 and DD-r²SCAN the carrier changes its orbital on the defect between the minima. The curves keep to one orbital, so barriers beyond that change are less sure.", "In r²SCAN the level lies outside the gap, so one of the two charges would give up its carrier to a band."]}, "run_times": ["HSE06 relaxation and search for lower electronic states in our DFT code, 3 runs (217 atoms): 58 to 96 s each on one H100.", "HSE06 in our DFT code: both charges' relaxations, the points of both curves, and the searches for lower electronic states (217 atoms): 777 s on one H100.", "HSE06 relaxation of the perfect supercell, and band edges in the primitive cell, in our DFT code (216 atoms): 16 s on one H200.", "HSE06 electron–phonon couplings with the band edges in our DFT code (217 atoms): 398 s on one H100.", "DD-r²SCAN in our DFT code: both charges' relaxations, the points of both curves, and the searches for lower electronic states (217 atoms): 1,149 s on one H100.", "DD-r²SCAN relaxation of the perfect supercell, and band edges in the primitive cell, in our DFT code (216 atoms): 21 s on one H200.", "HISS in our DFT code: both charges' relaxations, the points of both curves, and the searches for lower electronic states (217 atoms): 969 s on one H100.", "HISS relaxation of the perfect supercell, and band edges in the primitive cell, in our DFT code (216 atoms): 29 s on one H200.", "r²SCAN in our DFT code: both charges' relaxations, the points of both curves, and the searches for lower electronic states (217 atoms): 6,411 s on 32 vCPUs (AMD EPYC 9755).", "r²SCAN relaxation of the perfect supercell, and band edges in the primitive cell, in our DFT code (216 atoms): 48 s on 32 vCPUs (AMD EPYC)."]}